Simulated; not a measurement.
{"formula": "Ba2PuO5", "space_group": "C2/c", "property": "refractive index and optical absorption", "method": {"name": "r²SCAN by independent particles, moved to HSE06's gap, without excitons, local fields, phonons or spin–orbit coupling", "program": "dft", "known_error": "We have no test on magnets, and in our tests on 54 other crystals with direct gaps over 1.2 eV, it missed the refractive index measured below the gap by 3% on average."}, "notes": ["Spin–orbit coupling, which is left out, splits a partly filled f shell, and may change the gap and this spectrum markedly.", "The onsets share the error of HSE06's gap. We have no test on such magnets, and in our tests on four magnetic dioxides of actinides HSE06 missed the measured gap by 0.3 eV on average.", "The remaining notes are on the crystal's structure and ground state.", "A partly filled 5f shell has several states in r²SCAN, and a calculation can end in one that is up to 0.1 eV per atom above the lowest, with another gap and another ranking of the magnetic orders.", "r²SCAN puts the filled 5f levels of plutonium too high and the empty ones too low, so the real gap may be much wider than r²SCAN's, as it was by 1.5 to 2 eV in our tests of three dioxides.", "With spin–orbit coupling a gap in r²SCAN is usually too narrow, so it needn't be nearer the real one than the gap without.", "r²SCAN can choose the wrong magnetic order, or give one to a crystal that really has none."], "caution": "Some of these results are doubtful; see the notes after them.", "values": {"refractive_index_at_long_wavelengths": 2.01, "electronic_permittivity": 4.04, "refractive_index_at_589_nm": 2.07, "refractive_index_at_589_nm_by_polarisation": {"at 5° from c": 2.05, "at 4° from b": 2.07, "nearly perpendicular to the bc plane": 2.09}, "birefringence_at_long_wavelengths": 0.067, "birefringence_at_589_nm": 0.038, "abbe_number": null, "onset_of_direct_absorption_at_1_per_μm_eV": 3.0, "onset_above_band_gap_eV": 0.3, "onset_of_direct_absorption_at_10_per_μm_eV": 4.09, "direct_absorption_at_589_nm_per_μm": 0, "efficiency_of_an_ideal_solar_cell_0.5_μm_thick_by_direct_absorption_percent": 4.6}, "structure": {"cell": {"a": 12.137, "b": 5.948, "c": 8.446, "beta": 109.61}, "sites": [["Ba", "8f", 0.1657, 0.4623, 0.3308], ["Pu", "4a", 0, 0, 0], ["O", "4e", 0, 0.1168, 0.25], ["O", "8f", 0.128, 0.2153, 0.032], ["O", "8f", 0.1294, 0.2367, 0.5933]], "relaxed_in": "r²SCAN", "starting_structure": "a calculated one from the Alexandria database"}, "ground_state": {"method": "r²SCAN", "program": "dft", "energy_above_hull_meV_per_atom": 0, "magnetic_order": "antiferromagnetic", "kind_of_order_is_decided_in_this_method": false}, "notes_on_the_results": {"notes": ["Every transition is moved up by 1.79 eV, which makes the least direct gap 2.70 eV, as in HSE06. That is also its band gap.", "The transition across r²SCAN's least direct gap is forbidden or nearly so: its Kane energy 2|p|²/m is under 0.01 eV. No transition at that point up to 3.0 eV higher has a mean Kane energy of 1 eV.", "Direct absorption that is under 1 per μm, but can still matter in a thick piece, begins at the least direct gap of 2.70 eV.", "Some polarisation reaches 1 per μm at 2.83 eV, and each has done so by 3.60 eV. But they don't all reach it at once until 4.23 eV.", "Up to 10 eV, the mean ε₂, smoothed by 0.1 eV, has peaks of 1.9 at 4.4 eV, 4.3 at 7.1 eV, 4.3 at 8.4 eV and 3.3 at 9.5 eV.", "The mean index rises by 0.0558 from 656 to 486 nm, for an Abbe number of 19.2, which doesn't count, since the crystal absorbs at or near those wavelengths.", "Sunlight (AM1.5G) offers 4.0 mA/cm² above the band gap of 2.70 eV, of which a film 500 nm thick on a mirror, with no reflection at its front, absorbs 2.1. With only the radiative loss of a perfect absorber with that gap, a film's efficiency would be 4.6%. That is as uncertain as the absorption near the edge.", "The shift exceeds the gap that it corrects, so the strength of the absorption near the edge is uncertain. Where that absorption is strong, the index is uncertain too, even at long wavelengths. In a magnet one shift for all transitions is crude, and those within an ion's own shell, which colour many such crystals, are missing. With Pu, spin–orbit coupling could lower the edge by anything from almost nothing to about 1.2 eV, and no value from this spectrum is corrected for that. If p, d or f levels of Pu form a band edge, spin–orbit coupling mixes them, which can brighten a weak or forbidden transition, though not one that parity forbids, and can shrink the spread between polarisations. r²SCAN misplaces the f levels of Pu, so the transitions from or to them are unreliable.", "The remaining notes are on the crystal's structure and ground state.", "The ground state's moments on plutonium are the spins alone, without the orbital moments that spin–orbit coupling brings. The real moments on plutonium, and their order, may be quite different, or they may vanish.", "The magnetic order is undecided, since the lowest states are too close to rank with confidence.", "The gap depends on the order: in r²SCAN and on the same k-points, another state, with a net moment of 2.0 μB per formula unit, has a gap that is 0.10 eV narrower.", "The ground state's band edges weren't searched for again with spin–orbit coupling, so its gap with that may be too wide."]}, "run_times": {"this_property": ["HSE06 single point with band energies, 2 runs (32 atoms, 12 k-points, bands at 6 k-points, spin-polarised): 39 to 57 min each on 16 vCPUs (Intel Xeon).", "PBEsol+U single point, 2 runs (32 atoms, 6 k-points, spin-polarised): 45 s each on 4 vCPUs (Intel Xeon).", "PBEsol+U search for the lowest filling of the orbitals (32 atoms, 6 k-points, spin-polarised, light settings): 4.5 min on 4 vCPUs (Intel Xeon).", "r²SCAN single point with independent-particle optics, 2 runs (32 atoms, 120 k-points, spin-polarised): 7.5 min (1 k-point for the optics, 132 empty bands) and 2.7 h (202 empty bands, k·p interpolation between the k-points) on 16 vCPUs (Intel Xeon).", "Together these used 71 vCPU-hours."]}}